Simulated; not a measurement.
{"material": "amorphous Al₀.₅Zr₀.₅O₁.₂₇N₀.₃₂ on monolayer MoTe₂", "family": "amorphous insulators on monolayer channels", "design": {"channel": "MoTe2", "host": "Al", "guest": "Zr", "share": 0.5, "nitrogen": 0.2}, "what": "one periodic stack of amorphous Al₀.₅Zr₀.₅O₁.₂₇N₀.₃₂ and monolayer MoTe₂, with two interfaces", "formula": "Al30Mo12Zr30H8N20O79Te24", "method": "A stack is periodic, with one perfect trigonal prismatic sheet of 12 formula units between the two faces of a film of the insulator. The film was melted and quenched alone by the learned potential PET-MAD, with every mass set to 25 u, and four hydrogens on each face, which extra anions balance (two H₂O in an oxide). Restraints kept it within 21 Å, the anions apart, and each hydrogen on an anion near its face. That potential, with D3's dispersion, laid the sheet on the film and set the stack's height. Then r²SCAN+rVV10 relaxed its atoms for up to about eight steps at Γ, and r²SCAN at one other k-point lined up the sheet and the film's middle by the potentials at their atoms. The insulator's edges are medians over 6 cells of the glass alone, which PET-MAD quenched and r²SCAN relaxed. They are from PBE0 with 1/ε∞ of exact exchange, in one snapshot of PET-MAD's zero-point and 300 K vibrations. The sheet is cut from the 2H crystal, as r²SCAN+rVV10 relaxes that. Its edges are the free sheet's in HSE06, each moved as spin–orbit coupling moves r²SCAN's. The code is our DFT code, but for the crystal, the spin–orbit shifts and the glass's ε∞, which are VASP's.", "check_against_measurements": {"summary": "This method failed its check, against 20 barriers for holes by photoemission on MoS₂ and WS₂ of one or more layers. A change of insulator was 1.31 eV off (root mean square), where 0.5 was allowed and predicting no change gives 1.28. The values were 1.0 eV off, and the worst, one each of TiO₂ and ZnO, 2.5 eV. Three changes of channel on silica were 0.95 eV off, against 0.57. Six conduction edges by internal photoemission were from 0.4 eV too low to 1.4 eV too high. These figures are from before hydrogen was tethered to the anions in the melt. The channel's gap, which the barrier for electrons subtracts, is unchecked, as are the density, the permittivity and the bonds.", "properties": {}}, "caveats": ["The barriers rest on the dipoles of the film's faces, which the potential and the assumed amount of hydrogen set, and the standard errors leave that out. The potential feels no long-range field, and nothing keeps a film unpolarised. So a stack's barriers are for the film's middle, between faces whose own can differ by 2 eV. An insulator that is grown on a sheet may meet it quite differently, and its screening of the sheet's gap isn't included.", "A stack has a gap if r²SCAN gives it over 0.3 eV at its one k-point. The others are averaged in, and the mean is unsound if they are the majority.", "By our own rule, a cell is partly crystallised if its cations' strongest Bragg peak is over half a perfect crystal's. Glassy ones have 0.15 to 0.4 of it, and some lie between.", "The hybrid's gaps of these glasses can miss those of real films by about 2 eV either way. Silica's is 9.9 eV against a measured 8.9 (Afanas'ev and Stesmans, 2000).", "The quick quench leaves defects in some films, such as molecules of water, or silicon with under four anions."], "this_stack": {"electron_barrier_ev": 1.108, "hole_barrier_ev": 2.442, "r2scan_gap_at_one_k_point_ev": 1.514}, "mean_of_all_stacks": {"electron_barrier_ev": 1.248, "hole_barrier_ev": 2.3, "percent_with_a_gap": 93.75}, "partly_crystallised": false, "strongest_bragg_peak_of_the_cations": 0.194, "closest_pair_across_without_hydrogen": {"atoms": "Te–O", "angstrom": 2.9}, "hydrogens_on_no_anion": 0, "oxygens_with_two_or_more_hydrogens": 0, "quench_ps": 14.1, "structure_from_learned_potential": {"lattice_angstrom": [[12.271, 0.0, 0.0], [-6.135, 10.627, 0.0], [0.0, 0.0, 25.612]], "sites_fractional": [["Mo", 0.1674, 0.685, 0.0607], ["Te", 0.8339, 0.349, 0.99], ["Te", 0.8347, 0.3503, 0.1308], ["Mo", 0.334, 0.0168, 0.0617], ["Te", 0.001, 0.6852, 0.991], ["Te", 0.0002, 0.6824, 0.1315], ["Mo", 0.1657, 0.1829, 0.0601], ["Te", 0.8342, 0.8507, 0.9921], ["Te", 0.8326, 0.8497, 0.1327], ["Mo", 0.3339, 0.5216, 0.0595], ["Te", 0.9989, 0.1808, 0.9906], ["Te", 0.0024, 0.1852, 0.1314], ["Mo", 0.5004, 0.8511, 0.0616], ["Te", 0.1661, 0.5177, 0.9896], ["Te", 0.1663, 0.518, 0.1298], ["Mo", 0.502, 0.351, 0.0595], ["Te", 0.1655, 0.0132, 0.9923], ["Te", 0.1673, 0.0187, 0.1315], ["Mo", 0.6671, 0.6838, 0.0614], ["Te", 0.3337, 0.353, 0.9906], ["Te", 0.3344, 0.3536, 0.1267], ["Mo", 0.834, 0.0173, 0.0624], ["Te", 0.5021, 0.6864, 0.9904], ["Te", 0.4997, 0.6836, 0.1315], ["Mo", 0.6669, 0.1845, 0.0609], ["Te", 0.3347, 0.8513, 0.991], ["Te", 0.333, 0.8498, 0.1317], ["Mo", 0.8352, 0.5165, 0.0603], ["Te", 0.4988, 0.1818, 0.9904], ["Te", 0.5009, 0.1858, 0.1313], ["Mo", 0.9993, 0.8492, 0.0626], ["Te", 0.6682, 0.518, 0.9903], ["Te", 0.6688, 0.5159, 0.1302], ["Mo", 0.0006, 0.3494, 0.0603], ["Te", 0.6675, 0.017, 0.9917], ["Te", 0.6665, 0.0186, 0.1317], ["Zr", 0.6591, 0.3331, 0.6134], ["O", 0.2393, 0.1795, 0.9015], ["O", 0.3973, 0.8375, 0.3036], ["Al", 0.1942, 0.2576, 0.8577], ["Al", 0.672, 0.2471, 0.2838], ["N", 0.3873, 0.4905, 0.4344], ["Zr", 0.3309, 0.0468, 0.4452], ["Al", 0.3352, 0.7868, 0.7956], ["Al", 0.2753, 0.5406, 0.4146], ["N", 0.8561, 0.9453, 0.4956], ["O", 0.4378, 0.865, 0.5779], ["O", 0.3134, 0.6507, 0.6482], ["O", 0.7157, 0.1119, 0.4513], ["Al", 0.1759, 0.4231, 0.2958], ["Al", 0.9639, 0.295, 0.8371], ["Zr", 0.3326, 0.9499, 0.3206], ["Zr", 0.3488, 0.1813, 0.6933], ["Zr", 0.6277, 0.6923, 0.7572], ["N", 0.834, 0.175, 0.803], ["N", 0.8259, 0.7686, 0.3186], ["O", 0.2813, 0.8463, 0.4738], ["O", 0.3659, 0.9329, 0.669], ["O", 0.9332, 0.0018, 0.3976], ["Al", 0.2888, 0.3271, 0.4621], ["Zr", 0.4506, 0.8254, 0.6746], ["Zr", 0.7508, 0.9574, 0.4338], ["Al", 0.0546, 0.5604, 0.305], ["O", 0.9905, 0.3021, 0.5276], ["O", 0.6628, 0.8981, 0.2554], ["O", 0.7022, 0.2776, 0.526], ["O", 0.5105, 0.6574, 0.8244], ["O", 0.5454, 0.6962, 0.6865], ["Al", 0.342, 0.3362, 0.7714], ["O", 0.2601, 0.4297, 0.2386], ["N", 0.0861, 0.1263, 0.5452], ["O", 0.2401, 0.9954, 0.5334], ["N", 0.9594, 0.3586, 0.7093], ["Zr", 0.6764, 0.8153, 0.3192], ["Zr", 0.0478, 0.0459, 0.4713], ["O", 0.0027, 0.4452, 0.8187], ["Al", 0.9102, 0.9931, 0.5724], ["Al", 0.8119, 0.6244, 0.6867], ["O", 0.3415, 0.7017, 0.398], ["O", 0.4561, 0.8214, 0.7497], ["O", 0.5448, 0.2175, 0.4115], ["O", 0.0133, 0.3952, 0.2973], ["Zr", 0.2783, 0.1935, 0.3116], ["Zr", 0.9065, 0.5489, 0.4225], ["O", 0.3802, 0.8908, 0.8467], ["O", 0.2723, 0.6269, 0.8132], ["Al", 0.5114, 0.3991, 0.2666], ["Zr", 0.0052, 0.315, 0.4501], ["O", 0.486, 0.0925, 0.5015], ["O", 0.8999, 0.108, 0.6145], ["O", 0.7239, 0.854, 0.7945], ["O", 0.3197, 0.4014, 0.8333], ["O", 0.6935, 0.4384, 0.4463], ["O", 0.1387, 0.9671, 0.4313], ["O", 0.7091, 0.3203, 0.754], ["O", 0.9567, 0.593, 0.2664], ["O", 0.624, 0.9064, 0.6407], ["O", 0.995, 0.8438, 0.5221], ["O", 0.8071, 0.4833, 0.6668], ["Al", 0.9341, 0.4505, 0.6579], ["Zr", 0.813, 0.0282, 0.7591], ["Zr", 0.3796, 0.9899, 0.5919], ["Al", 0.0484, 0.1586, 0.3669], ["O", 0.5453, 0.3176, 0.6731], ["O", 0.1531, 0.269, 0.3163], ["N", 0.6475, 0.3784, 0.2774], ["O", 0.9379, 0.2174, 0.374], ["O", 0.5497, 0.0891, 0.2994], ["O", 0.5668, 0.1332, 0.6102], ["O", 0.0315, 0.5747, 0.3717], ["Zr", 0.5637, 0.3035, 0.4899], ["Al", 0.8801, 0.2657, 0.322], ["O", 0.3626, 0.2939, 0.2377], ["O", 0.6909, 0.0392, 0.5514], ["O", 0.1992, 0.7508, 0.757], ["N", 0.4854, 0.6346, 0.5427], ["Al", 0.3531, 0.6843, 0.3255], ["O", 0.7224, 0.6566, 0.638], ["N", 0.9965, 0.1042, 0.731], ["O", 0.453, 0.4859, 0.6178], ["O", 0.2851, 0.4996, 0.3487], ["O", 0.0283, 0.5082, 0.5946], ["Al", 0.7602, 0.6763, 0.3826], ["O", 0.5987, 0.5571, 0.3886], ["Zr", 0.6278, 0.5693, 0.5714], ["N", 0.5516, 0.8414, 0.4695], ["Al", 0.3459, 0.4856, 0.571], ["O", 0.2589, 0.3712, 0.524], ["N", 0.4405, 0.3669, 0.3338], ["O", 0.1837, 0.9968, 0.7072], ["O", 0.4968, 0.6672, 0.3257], ["Zr", 0.0187, 0.8835, 0.3618], ["Zr", 0.6189, 0.105, 0.3865], ["N", 0.68, 0.984, 0.3544], ["O", 0.774, 0.1809, 0.2677], ["Zr", 0.8949, 0.4364, 0.5377], ["N", 0.1267, 0.2253, 0.4333], ["Zr", 0.9934, 0.9471, 0.6941], ["O", 0.75, 0.8491, 0.5842], ["O", 0.8173, 0.3082, 0.6151], ["Al", 0.6509, 0.0185, 0.2852], ["Al", 0.3486, 0.5415, 0.8029], ["Al", 0.8503, 0.783, 0.4902], ["O", 0.5458, 0.3727, 0.5586], ["O", 0.7822, 0.495, 0.5668], ["N", 0.1796, 0.7848, 0.6004], ["O", 0.7939, 0.8614, 0.7015], ["N", 0.2815, 0.2942, 0.6998], ["Al", 0.1667, 0.6324, 0.623], ["O", 0.4579, 0.2911, 0.7643], ["O", 0.2096, 0.6, 0.289], ["Al", 0.1117, 0.2861, 0.5622], ["O", 0.3271, 0.0961, 0.3644], ["O", 0.3072, 0.0625, 0.2644], ["O", 0.0663, 0.2709, 0.8727], ["Al", 0.6153, 0.3809, 0.7376], ["O", 0.6057, 0.5629, 0.2505], ["O", 0.7486, 0.2787, 0.349], ["Zr", 0.5508, 0.653, 0.463], ["O", 0.4283, 0.9651, 0.3986], ["O", 0.148, 0.845, 0.3347], ["Al", 0.6424, 0.1184, 0.5113], ["N", 0.209, 0.4507, 0.7393], ["N", 0.6962, 0.6485, 0.5002], ["O", 0.6915, 0.5613, 0.7393], ["N", 0.9655, 0.7637, 0.7012], ["Zr", 0.1472, 0.8102, 0.6928], ["Al", 0.8071, 0.2595, 0.748], ["Zr", 0.1071, 0.5351, 0.7582], ["O", 0.8868, 0.3886, 0.4552], ["N", 0.1922, 0.3929, 0.6202], ["Zr", 0.8009, 0.5884, 0.2815], ["Zr", 0.1261, 0.7911, 0.5252], ["Al", 0.6935, 0.7938, 0.6485], ["Zr", 0.5772, 0.8404, 0.5525], ["Al", 0.4029, 0.8319, 0.4411], ["O", 0.3084, 0.1157, 0.6174], ["O", 0.8967, 0.7442, 0.4252], ["O", 0.0954, 0.0539, 0.3307], ["O", 0.6956, 0.7822, 0.4045], ["Zr", 0.3575, 0.5, 0.68], ["O", 0.9928, 0.614, 0.4966], ["Al", 0.4412, 0.507, 0.3619], ["O", 0.1406, 0.4827, 0.4488], ["O", 0.0759, 0.6027, 0.6826], ["O", 0.0213, 0.9666, 0.6169], ["O", 0.7377, 0.1089, 0.7072], ["N", 0.7935, 0.5464, 0.357], ["Zr", 0.6145, 0.3912, 0.3701], ["Zr", 0.0868, 0.2906, 0.6932], ["O", 0.4439, 0.5125, 0.753], ["Zr", 0.7446, 0.113, 0.6277], ["Al", 0.1677, 0.0563, 0.5796], ["O", 0.2005, 0.1871, 0.7967], ["O", 0.3683, 0.2344, 0.4673], ["H", 0.3187, 0.3457, 0.2324], ["H", 0.2829, 0.5006, 0.2161], ["H", 0.3219, 0.0763, 0.2274], ["H", 0.576, 0.6107, 0.2314], ["H", 0.5372, 0.7334, 0.8441], ["H", 0.1249, 0.1493, 0.7734], ["H", 0.2617, 0.1238, 0.8844], ["H", 0.4528, 0.9725, 0.8423]]}, "structure_after_r2scan": {"lattice_angstrom": [[12.271, 0.0, 0.0], [-6.135, 10.627, 0.0], [0.0, 0.0, 25.612]], "sites_fractional": [["Mo", 0.0864, 0.6484, 0.0602], ["Te", 0.7573, 0.3173, 0.9895], ["Te", 0.7563, 0.317, 0.1288], ["Mo", 0.2544, 0.9843, 0.0581], ["Te", 0.923, 0.6506, 0.9888], ["Te", 0.9197, 0.6501, 0.1303], ["Mo", 0.0842, 0.1465, 0.0571], ["Te", 0.7556, 0.818, 0.9896], ["Te", 0.7552, 0.8163, 0.1289], ["Mo", 0.2551, 0.4892, 0.0593], ["Te", 0.9188, 0.1494, 0.9878], ["Te", 0.9234, 0.1499, 0.1298], ["Mo", 0.4246, 0.8195, 0.0596], ["Te", 0.0884, 0.4851, 0.9885], ["Te", 0.0887, 0.484, 0.131], ["Mo", 0.423, 0.316, 0.0569], ["Te", 0.0867, 0.981, 0.9873], ["Te", 0.0888, 0.9846, 0.1289], ["Mo", 0.5873, 0.6489, 0.0587], ["Te", 0.2543, 0.3214, 0.9897], ["Te", 0.2528, 0.3148, 0.125], ["Mo", 0.7544, 0.9856, 0.0598], ["Te", 0.4228, 0.653, 0.9884], ["Te", 0.4239, 0.6529, 0.1295], ["Mo", 0.5886, 0.1487, 0.059], ["Te", 0.2547, 0.8153, 0.9894], ["Te", 0.2553, 0.8184, 0.1291], ["Mo", 0.7558, 0.4851, 0.0588], ["Te", 0.4233, 0.1489, 0.9875], ["Te", 0.4216, 0.1504, 0.1277], ["Mo", 0.923, 0.8163, 0.0593], ["Te", 0.5899, 0.4845, 0.9874], ["Te", 0.5862, 0.4803, 0.1274], ["Mo", 0.9253, 0.3173, 0.0595], ["Te", 0.589, 0.9839, 0.9883], ["Te", 0.5892, 0.9856, 0.1306], ["Zr", 0.6759, 0.3402, 0.6141], ["O", 0.2563, 0.1753, 0.9011], ["O", 0.4165, 0.8481, 0.305], ["Al", 0.2107, 0.2577, 0.8595], ["Al", 0.692, 0.2579, 0.2834], ["N", 0.405, 0.4982, 0.435], ["Zr", 0.3499, 0.0569, 0.4445], ["Al", 0.3479, 0.7906, 0.7967], ["Al", 0.2921, 0.5487, 0.4157], ["N", 0.8722, 0.9532, 0.4959], ["O", 0.4558, 0.8726, 0.5794], ["O", 0.3288, 0.6563, 0.6485], ["O", 0.7292, 0.1172, 0.4508], ["Al", 0.1947, 0.4336, 0.2961], ["Al", 0.9801, 0.2959, 0.8382], ["Zr", 0.3496, 0.9599, 0.319], ["Zr", 0.3645, 0.1874, 0.6948], ["Zr", 0.6428, 0.6969, 0.7586], ["N", 0.8484, 0.179, 0.8036], ["N", 0.8464, 0.7787, 0.32], ["O", 0.3006, 0.8563, 0.4744], ["O", 0.3805, 0.9383, 0.6696], ["O", 0.9521, 0.0109, 0.3982], ["Al", 0.3058, 0.3345, 0.4629], ["Zr", 0.4657, 0.831, 0.6748], ["Zr", 0.7676, 0.9659, 0.433], ["Al", 0.0741, 0.5706, 0.3059], ["O", 0.0068, 0.3081, 0.5279], ["O", 0.6802, 0.9065, 0.2562], ["O", 0.7196, 0.2849, 0.5263], ["O", 0.5243, 0.662, 0.8249], ["O", 0.5607, 0.7015, 0.6878], ["Al", 0.3591, 0.3407, 0.7733], ["O", 0.2824, 0.446, 0.2395], ["N", 0.103, 0.1332, 0.5451], ["O", 0.2573, 0.0022, 0.5349], ["N", 0.9761, 0.3666, 0.7107], ["Zr", 0.6929, 0.8215, 0.3187], ["Zr", 0.0638, 0.0518, 0.472], ["O", 0.0191, 0.4465, 0.8201], ["Al", 0.9249, 0.9992, 0.572], ["Al", 0.8269, 0.6295, 0.6871], ["O", 0.3587, 0.7098, 0.3991], ["O", 0.467, 0.8252, 0.7498], ["O", 0.5622, 0.2264, 0.4112], ["O", 0.0326, 0.4053, 0.2983], ["Zr", 0.2967, 0.2037, 0.3098], ["Zr", 0.9229, 0.5564, 0.4232], ["O", 0.3917, 0.8956, 0.8474], ["O", 0.2868, 0.631, 0.8142], ["Al", 0.5324, 0.4128, 0.2652], ["Zr", 0.0234, 0.3231, 0.4506], ["O", 0.5036, 0.1028, 0.5014], ["O", 0.9145, 0.1141, 0.6135], ["O", 0.7362, 0.8593, 0.7953], ["O", 0.3341, 0.4041, 0.8346], ["O", 0.7125, 0.446, 0.446], ["O", 0.1584, 0.9764, 0.4316], ["O", 0.7249, 0.3253, 0.754], ["O", 0.9772, 0.6034, 0.2669], ["O", 0.6405, 0.912, 0.642], ["O", 0.0134, 0.8544, 0.5214], ["O", 0.8238, 0.4897, 0.6669], ["Al", 0.9507, 0.4567, 0.6585], ["Zr", 0.8279, 0.0331, 0.76], ["Zr", 0.3946, 0.9966, 0.5927], ["Al", 0.0674, 0.1676, 0.3671], ["O", 0.5617, 0.3249, 0.6734], ["O", 0.1714, 0.2781, 0.3157], ["N", 0.6661, 0.3893, 0.2785], ["O", 0.9553, 0.2251, 0.3743], ["O", 0.5694, 0.0994, 0.2996], ["O", 0.5828, 0.1398, 0.6103], ["O", 0.0494, 0.5829, 0.3728], ["Zr", 0.5821, 0.3119, 0.4903], ["Al", 0.899, 0.2751, 0.3224], ["O", 0.3839, 0.3085, 0.2359], ["O", 0.7057, 0.0452, 0.5515], ["O", 0.2106, 0.7549, 0.7594], ["N", 0.5017, 0.6406, 0.5431], ["Al", 0.3714, 0.6947, 0.3268], ["O", 0.7375, 0.6623, 0.6386], ["N", 0.0103, 0.1094, 0.7302], ["O", 0.4695, 0.4937, 0.6183], ["O", 0.301, 0.5061, 0.3502], ["O", 0.0451, 0.5132, 0.5955], ["Al", 0.7772, 0.6842, 0.3833], ["O", 0.6161, 0.5644, 0.3883], ["Zr", 0.643, 0.5767, 0.5719], ["N", 0.5691, 0.8485, 0.4699], ["Al", 0.361, 0.4915, 0.5721], ["O", 0.2751, 0.378, 0.5249], ["N", 0.459, 0.3768, 0.3328], ["O", 0.1975, 0.0013, 0.7075], ["O", 0.5126, 0.6752, 0.3274], ["Zr", 0.0355, 0.8922, 0.3616], ["Zr", 0.6364, 0.1153, 0.3857], ["N", 0.6986, 0.9924, 0.3546], ["O", 0.793, 0.1902, 0.2683], ["Zr", 0.9121, 0.4435, 0.5381], ["N", 0.1445, 0.2336, 0.4336], ["Zr", 0.0085, 0.9529, 0.6939], ["O", 0.765, 0.8544, 0.5851], ["O", 0.8337, 0.3146, 0.6163], ["Al", 0.67, 0.0282, 0.2851], ["Al", 0.3621, 0.5447, 0.804], ["Al", 0.8671, 0.7904, 0.4907], ["O", 0.5637, 0.3806, 0.5589], ["O", 0.7997, 0.5021, 0.5672], ["N", 0.1965, 0.7917, 0.6003], ["O", 0.8095, 0.8654, 0.7026], ["N", 0.2991, 0.3013, 0.701], ["Al", 0.1827, 0.6391, 0.6233], ["O", 0.4749, 0.2959, 0.7653], ["O", 0.2288, 0.6107, 0.2906], ["Al", 0.127, 0.2917, 0.5632], ["O", 0.3459, 0.1056, 0.3632], ["O", 0.3228, 0.0706, 0.2627], ["O", 0.0791, 0.2662, 0.8732], ["Al", 0.631, 0.3861, 0.7381], ["O", 0.6305, 0.5799, 0.2535], ["O", 0.7678, 0.2895, 0.3489], ["Zr", 0.5664, 0.661, 0.4633], ["O", 0.4471, 0.9747, 0.399], ["O", 0.1659, 0.855, 0.3341], ["Al", 0.6586, 0.1255, 0.5114], ["N", 0.2254, 0.4579, 0.74], ["N", 0.7117, 0.6568, 0.5003], ["O", 0.7063, 0.5655, 0.7395], ["N", 0.9805, 0.7687, 0.7019], ["Zr", 0.1617, 0.8147, 0.6944], ["Al", 0.8231, 0.2647, 0.7488], ["Zr", 0.1206, 0.5398, 0.7599], ["O", 0.9047, 0.3964, 0.4558], ["N", 0.2083, 0.3963, 0.6216], ["Zr", 0.8222, 0.5992, 0.2819], ["Zr", 0.1438, 0.7992, 0.525], ["Al", 0.7087, 0.8002, 0.6497], ["Zr", 0.593, 0.8469, 0.5529], ["Al", 0.4211, 0.8413, 0.4413], ["O", 0.3228, 0.121, 0.6188], ["O", 0.9134, 0.752, 0.4259], ["O", 0.1149, 0.0638, 0.3313], ["O", 0.7135, 0.791, 0.4043], ["Zr", 0.3745, 0.5056, 0.6813], ["O", 0.0091, 0.6214, 0.4976], ["Al", 0.4582, 0.5152, 0.362], ["O", 0.1594, 0.4908, 0.4512], ["O", 0.0928, 0.6099, 0.683], ["O", 0.0359, 0.9725, 0.6166], ["O", 0.7553, 0.1157, 0.7073], ["N", 0.812, 0.556, 0.3574], ["Zr", 0.6324, 0.4001, 0.3695], ["Zr", 0.1028, 0.2984, 0.6947], ["O", 0.4591, 0.5162, 0.7542], ["Zr", 0.7598, 0.1192, 0.6281], ["Al", 0.1835, 0.0626, 0.5801], ["O", 0.2171, 0.1909, 0.797], ["O", 0.3862, 0.2424, 0.4677], ["H", 0.3393, 0.3593, 0.2304], ["H", 0.3067, 0.5184, 0.2177], ["H", 0.3487, 0.0924, 0.2266], ["H", 0.6111, 0.6253, 0.2279], ["H", 0.5498, 0.7364, 0.8456], ["H", 0.1419, 0.1536, 0.7739], ["H", 0.2741, 0.1172, 0.883], ["H", 0.466, 0.9766, 0.8446]]}, "definitions": "The barrier for holes is the channel's valence edge less the insulator's, and that for electrons is the insulator's conduction edge less the channel's. By our own rule, the glass's valence edge passes over one filled level for every 20 anions, which in oxides usually puts it 0.2 to 0.7 eV under the highest, and with nitrogen can put it further. Its conduction edge passes over up to as many empty levels that are spread over fewer than ten atoms.", "run_times": ["r²SCAN and HSE06 on the channel in our DFT code, 2 runs (3 to 12 atoms): 17 to 235 s each on 16 vCPUs (AMD EPYC, Intel Xeon).", "melt, quench and vibrations of the glass with PET-MAD, 6 runs (114 atoms): 2,313 to 2,635 s each on 4 vCPUs (AMD EPYC).", "r²SCAN relaxation of the glass in our DFT code, 6 runs (114 atoms): 119 to 658 s each on 16 vCPUs (AMD EPYC).", "levels of the glass in our DFT code, once with HSE06 and twice with dielectric-dependent PBE0, 6 runs (114 atoms): 182 to 425 s each on 16 vCPUs (AMD EPYC, Intel Xeon).", "melt and quench of the film with PET-MAD, 16 runs (167 atoms): 1,622 to 3,018 s each on 4 vCPUs (AMD EPYC, Intel Xeon).", "relaxation of the sheet on the film with PET-MAD and D3, 16 runs (203 atoms): 505 to 821 s each on 4 vCPUs (AMD EPYC).", "r²SCAN+rVV10 relaxation of the stack in our DFT code, 16 runs (203 atoms): 122 to 221 s each on 16 vCPUs (AMD EPYC, Intel Xeon)."]}